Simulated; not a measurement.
{"formula": "SrCa2BiN", "space_group": "P4/mmm", "property": "point defect", "of": {"defect": "Bi vacancy"}, "method": {"name": "DD-RSH-CAM supercell at one k-point, with the atoms held where r²SCAN+rVV10 left them after a search in PBEsol, and corrected for its size", "program": "VASP 6.6.1, with our DFT code for the band gap and the permittivities, our DFT code for the step to the valence-band top, and pydefect 0.10.1 for the correction", "known_error": "Seven anion vacancies' levels were 0.2 eV from measured ones on average. Any check of this hybrid's levels against measurement, here or in the notes, used r²SCAN's step from the supercell's highest filled level to the valence-band top. None was repeated with the hybrid's own step, which is used here. That step is calculated in our DFT code, and is taken to be the same in VASP."}, "notes": ["Charges from +3 to +1 were calculated, in a supercell of 50 atoms whose images lie 11.1 Å apart. There, at one mean-value k-point, away from Γ, VASP relaxed five defect structures with PBEsol, and then, with r²SCAN+rVV10, the best at each charge that the defect held. A relaxation stops, often at its first step in the second functional, once it is predicted to gain under 4 meV more in the first or 8 meV in the second, and that gain is counted. One that runs out of steps may have up to 50 meV left. The size correction (after Kumagai and Oba) uses a static permittivity of 24 to 31 by axis, from our DFT code's perturbation theory with r²SCAN. That functional gives this crystal a direct gap of only 0.51 eV, so the permittivity is a rough one, from a coarse k-mesh that avoids the points of high symmetry.", "A shallow level's depth isn't the hybrid's own, since the model takes its mass and permittivity from the study in r²SCAN.", "The remaining notes are on the crystal's structure and ground state.", "The ground state's two gaps alone don't show whether spin–orbit coupling has inverted the bands.", "Without spin–orbit coupling, the gap in r²SCAN+rVV10 of a compound of Pb, Bi or Po can be far wider than the real one, as it is in PbTe and Bi₂Te₃.", "With spin–orbit coupling a gap in r²SCAN+rVV10 is usually too narrow, unless the bands are inverted, so it needn't be nearer the real one than the gap without."], "caution": "Some of these results are doubtful; see the notes after them.", "values": {"host_band_gap_eV": 0.83, "stable_charges": [2, 1, 0], "further_charges_may_be_stable": true, "transition_levels": [{"charges": "+2/+1", "above_valence_band_eV": 0.1, "below_conduction_band_eV": 0.73}, {"charges": "+1/0", "above_valence_band_eV": 0.83, "below_conduction_band_eV": 0.0, "kind": "shallow donor"}]}, "structure": {"cell": {"a": 4.905, "c": 5.155}, "sites": [["Sr", "1a", 0, 0, 0], ["Ca", "2e", 0, 0.5, 0.5], ["Bi", "1c", 0.5, 0.5, 0], ["N", "1b", 0, 0, 0.5]], "relaxed_in": "r²SCAN+rVV10", "starting_structure": "a calculated one from the Alexandria database"}, "ground_state": {"method": "r²SCAN+rVV10", "program": "our DFT code", "energy_above_hull_meV_per_atom": 20, "magnetic_order": "none"}, "notes_on_the_results": {"notes": ["Those differ slightly, which adds to the error of any difference between the runs, and can by itself fail a check.", "VASP then ran DD-RSH-CAM on three of the defect's structures and on the perfect cell, with the atoms held. Those are the states that were stable in r²SCAN or might become so, and the hybrid hasn't tested any other charge. The valence-band top is the perfect cell's highest level, moved by DD-RSH-CAM's own step from its k-point to the true top, and the gap of 0.8 eV is DD-RSH-CAM's by our DFT code. These values leave out spin–orbit coupling, which narrows the ground state's gap by 0.30 eV. The step from the perfect cell's highest filled level to the valence-band top is 0.49 eV, by two DD-RSH-CAM runs in our DFT code on r²SCAN+rVV10's structures: the perfect supercell at its one k-point, and the crystal's own cell on a k-mesh. Having only one k-point shifts that level, usually downwards through the exact exchange, and counting the step from it cancels that error. DD-RSH-CAM's share of exact exchange falls from 100% at short range to 10% at long range, which is the inverse of the crystal's electronic permittivity, and is half way between at 0.4 Å.", "As the Fermi level rises through the gap, the defect's charge goes from +2 to +1, then 0. (+2/+1) lies 0.10 eV above the valence-band top and 0.73 eV below the conduction-band bottom. (+1/0) is shallow: no supercell had that charge, and a hydrogen-like model with a calculated band mass of 0.23 free-electron masses binds it by under 0.01 eV. No negative state was found to be stable in the gap.", "Counting from the valence-band top, the study from r²SCAN+rVV10's energies, in HSE06's gap of 0.8 eV, has (+2/+1) at 0.12 eV; (+1/0) shallow, under 0.01 eV from the conduction-band bottom by a hydrogen-like model. That puts (+2/+1) 0.71 eV below HSE06's conduction-band bottom. Not all of that study's levels are settled.", "At a charge of +2, with one unpaired electron, its 4 nearest Sr (at first 3.47 Å away) move by under 0.05 Å on average, and its 8 nearest Ca (at first 3.56 Å away) move about 0.15 Å outwards. At a charge of +1, its 4 nearest Sr (at first 3.47 Å away) move about 0.05 Å inwards, and its 8 nearest Ca (at first 3.56 Å away) move about 0.1 Å outwards.", "No run was made at a charge of 0, so a deeper state there isn't ruled out. No run was made at a negative charge, since the search stops where PBEsol shows no level of the defect's own for more electrons, so such a state isn't ruled out. That near the valence-band top, and at so high a charge, (+2/+1) may not lie in the gap at all, given the error of the correction for the cell's size."]}, "run_times": {"this_property": ["Our DFT code, r²SCAN DFPT permittivity and Born charges with their ground state (5 atoms, 320 k-points, 3,211-point k-mesh for the density and further k-points of its own for the field's response): 25 s on 16 vCPUs (AMD EPYC).", "Our DFT code, RPA@r²SCAN dielectric matrix at one q-point with its ground state (5 atoms, 4 k-points, 1,113 empty bands, 150 eV screening cutoff): 13 s on 16 vCPUs (Intel Xeon).", "Our DFT code, DD-RSH-CAM single point (5 atoms, 128 k-points): 17 s on 16 vCPUs (Intel Xeon).", "Our DFT code, r²SCAN single point, 2 runs (5 atoms): 6 s (5×5×5 k-mesh) and 8 s (320 k-points) on 4 vCPUs (AMD EPYC).", "Our DFT code, r²SCAN single point with band energies, 2 runs (5 atoms, 192 k-points): 6 s (bands at 3 k-points) and 10 s (bands at 113 k-points) on 4 vCPUs (AMD EPYC).", "Our DFT code, HSE06 single point (5 atoms, 128 k-points): 16 s on 16 vCPUs (Intel Xeon).", "Our DFT code, r²SCAN single point with band energies (5 atoms, 216 k-points, bands at 4 k-points): 5 s on 4 vCPUs (Intel Xeon).", "Our DFT code, r²SCAN DFPT permittivity and Born charges with their ground state (5 atoms, 5×5×5 k-mesh): 3.0 min on 4 vCPUs (Intel Xeon).", "Our DFT code, r²SCAN DFPT Γ-point phonons with their ground state (5 atoms, 5×5×5 k-mesh): 9.0 min on 4 vCPUs (Intel Xeon).", "pydefect, finite-size charge corrections, 11 runs: 2 to 3 s each on 4 vCPUs, summing to 25 s.", "Our DFT code, DD-RSH-CAM single point of the perfect supercell for the step to the valence-band top (50 atoms, 1 k-point): 24 s on 16 vCPUs (Intel Xeon).", "Our DFT code, DD-RSH-CAM single point with band edges for the step to the valence-band top (5 atoms, 125 k-points): 9 s on 16 vCPUs (Intel Xeon).", "Its runs, timed or not, include those on the perfect crystal, and the semilocal search for the defect's structures."]}}